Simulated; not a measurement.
{"subject": "Diffusion of Nb in place of Al, with one Al vacancy, along the (112)[1-10] symmetric tilt boundary of CuAl2 (θ phase)", "series": ["Vacancies, alone or with a guest, diffusing along the (112)[1-10] symmetric tilt boundary of CuAl2 (θ phase), in which the moving element changes", "Diffusion of Nb in place of Al, with one Al vacancy, along grain boundaries of CuAl2 (θ phase), in which the boundary changes"], "method": "Plane-wave PAW r²SCAN, at a cutoff of 450 eV, with no spin–orbit coupling, zero-point energy, tunnelling or entropy. The periodic cell has 138 sites and one defect, 9.8 Å from its images. Its size is fixed, as are the atoms at its second boundary, 12.1 Å away. The perfect crystal's cell has 96 sites, and meshes that are about as dense. A learned potential proposed the defect's forms and the hops between them, some of several atoms at once, within about 4.5 Å of the boundary. An optimiser of ours then relaxed on r²SCAN's forces the forms that might be lowest, and the forms and saddles of the lowest routes, aiming at 0.03 eV/Å, on 6 k-points and with a Gaussian smearing of 0.25 eV. It passed by those of the host's hops that the potential, corrected by the case's DFT results, put about 0.3 eV or more under their route's top. Hops in which atoms pass from site to site in a ring round the cell, or that take an antisite about half its width from the rest of the defect, were left out. Each relaxed hop was traced from end to end, in steps that move no atom by more than about 1 Å, so a short one may have no points but its ends and its top. No frequencies were calculated. Each energy is a single point on 31 k-points, with a search for lower electronic states, extrapolated from a smearing of 0.15 eV. There the program solves a few k-points and interpolates to the rest, and the search's trials take a coarser mesh. The other methods are such single points on r²SCAN's deciding structures, on 31 k-points, scaled to their own volume of CuAl2: PBEsol (360 eV, lengths × 1.0011) and RPBE (360 eV, lengths × 1.0199). Lengths, charges and moments are r²SCAN's. A route is a chain of hops that carries Nb on without end, at least partly along the named direction, and its migration barrier is its highest point over that defect's lowest form. A guest and its vacancy or extra atom travel together, within about half the cell's width, so routes on which they part are left out. Of the host's atoms only Al was sent from site to site, so forms and routes with antisites weren't sought, though any that turned up count. They could raise or lower the barrier. Each migration barrier counts from the lowest state in its own cell, so where the boundary binds the mover it can have a higher one than the crystal and still carry more.", "known_errors": "In random cases without a gap, a second search, twice as hard and on another potential, changed the easiest direction's value by 0.03 eV on average (2% of the mean value), and by over 0.1 eV in 4 of 32, and the other direction's by 0.02 eV on average (1% of the mean value), and by over 0.1 eV in 3 of 32. In tests, mostly of metals' grain boundaries, a new search in a cell of about twice the area changed the easiest direction's value by 0.15 eV on average (8% of the mean value), and by over 0.1 eV in 7 of 12, and the other direction's by 0.13 eV on average (6% of the mean value), and by over 0.1 eV in 3 of 11. One ordered boundary or interface at 0 K isn't a real one, which is more disordered and has many routes. ", "lab_check": "Too few measurements could be compared to pass or fail our migration barriers in conducting compounds. The mean error of r²SCAN was 1.56 eV for 3 loosely measured activation energies of guests in films of TiN (205% of their size, with all of ours too high). Such measurements disagree widely, and a film may have open gaps between its grains.", "clean_boundary": {"method": "r²SCAN", "crystal": "θ phase", "disorientation_deg": 59.03, "energy_J_m2": 0.232, "excess_volume_A": 0.06, "roomiest_hole_radius_A": 2.33, "roomiest_hole_radius_in_the_bulk_A": 1.85, "repeat_in_coincidence_cells": 2, "found_by": "A search of 14,672 trials on interatomic potentials, ranked by the learned PET-MAD, varied the grains' slide, the boundary's number of atoms and its repeat, at the crystal's composition. r²SCAN relaxed the lowest candidates, and this is the lowest of those that ended soundly, or the simplest that ties with it."}, "doubts": ["At the boundary a lone Al vacancy's lowest form has antisites in r²SCAN. Those weren't sought systematically beside the guest, so the pair may be only metastable, and its values don't compare with that vacancy's.", "Some of these results are doubtful; see the notes after them."], "in_the_perfect_crystal": [{"defect": "Nb in place of Al, with one Al vacancy", "searched": {"PET-MAD": {"starts": 122, "forms": 32, "paths": 106}, "r²SCAN": {"forms": 6, "paths": 2, "further_tops_looked_at": 10}}, "forms": [{"form": "A", "Nb": {"neighbours_A": {"Al": [2.81, 2.82, 2.82, 2.82, 2.92, 2.92, 3.53, 3.53, 3.55, 3.55], "Cu": [3.18, 3.18, 3.18, 3.19, 3.19, 3.19, 3.19, 3.19]}, "next_atom_beyond_those_A": 4.42, "Voronoi_volume_A3": 19.4, "from_the_nearest_Al_site_A": 1.35, "Bader_charge_e": 0.59, "moment_muB": 0.0}, "emptiest_Al_site_before_it_was_emptied": {"neighbours_A": {"Cu": [2.56, 2.56, 2.56, 2.56], "Al": [2.7, 2.85, 2.85, 3.07, 3.07, 3.07, 3.07, 3.19, 3.19, 3.19, 3.19]}, "next_atom_beyond_those_A": 4.24, "Voronoi_volume_A3": 15.6}, "nearest_atom_to_that_site_now_A": 1.35, "Nb_to_that_A": 1.35, "over_the_lowest_form_eV": {"r²SCAN": 0.0}}, {"form": "B", "Nb": {"neighbours_A": {"Cu": [2.65, 2.66, 2.73, 2.74], "Al": [2.7, 2.87, 2.92, 2.92, 3.06, 3.06, 3.15, 3.15, 3.15, 3.15]}, "next_atom_beyond_those_A": 4.17, "Voronoi_volume_A3": 17.1, "from_the_nearest_Al_site_A": 0.12, "Bader_charge_e": 0.38, "moment_muB": 0.0}, "emptiest_Al_site_before_it_was_emptied": {"neighbours_A": {"Cu": [2.56, 2.56, 2.56, 2.56], "Al": [2.7, 2.85, 2.85, 3.07, 3.07, 3.07, 3.07, 3.19, 3.19, 3.19, 3.19]}, "next_atom_beyond_those_A": 4.24, "Voronoi_volume_A3": 15.6}, "nearest_atom_to_that_site_now_A": 2.58, "Nb_to_that_A": 2.79, "over_the_lowest_form_eV": {"r²SCAN": 1.04}}], "main_hops": [{"hop": 1, "between_forms": ["B", "B"], "atoms_that_move_A": [["Nb", 2.73]], "Nb_at_the_top": {"neighbours_A": {"Cu": [2.5, 2.5], "Al": [2.78, 2.79, 2.79, 2.79]}, "next_atom_beyond_those_A": 3.14, "Voronoi_volume_A3": 18.1, "Bader_charge_e": 0.56, "moment_muB": 0.0}, "top_over_its_two_ends_eV": {"r²SCAN": [0.73, 0.73]}, "top_over_the_lowest_form_eV": {"r²SCAN": 1.77}}], "lowest_route_in_any_direction": {"hops_in_a_repeat": 6, "repeat_A": 4.8, "highest_hop": 1, "migration_barrier_eV": {"r²SCAN": 1.77, "PBEsol": 1.59, "RPBE": 1.48}}}], "at_the_boundary": [{"defect": "Nb in place of Al, with one Al vacancy", "searched": {"PET-MAD": {"starts": 732, "forms": 500, "paths": 484}, "r²SCAN": {"forms": 60, "paths": 23, "further_tops_looked_at": 10}}, "forms": [{"form": "A", "Nb": {"height_A": 2.44, "neighbours_A": {"Al": [2.7, 2.75, 2.76, 2.81, 2.91, 2.95, 3.02, 3.02, 3.09], "Cu": [2.83, 2.86, 2.99, 3.07, 3.33]}, "next_atom_beyond_those_A": 3.53, "Voronoi_volume_A3": 17.1, "from_the_nearest_Al_site_A": 0.74, "moment_muB": 0.0}, "emptiest_Al_site_before_it_was_emptied": {"height_A": 0.2, "neighbours_A": {"Cu": [2.45, 2.46, 2.54], "Al": [2.72, 2.76, 2.81, 2.84, 2.84, 2.87, 2.9, 3.06]}, "next_atom_beyond_those_A": 3.19, "Voronoi_volume_A3": 14.9}, "nearest_atom_to_that_site_now_A": 1.04, "Nb_to_that_A": 4.99, "host_atoms_well_off_their_sites": 1, "over_the_lowest_form_eV": {"r²SCAN": 0.0}}, {"form": "B", "Nb": {"height_A": 0.84, "neighbours_A": {"Cu": [2.64, 2.82, 2.87, 2.92, 3.21], "Al": [2.75, 2.76, 2.8, 2.83, 2.85, 2.86, 2.93, 2.99, 3.09, 3.19]}, "next_atom_beyond_those_A": 4.28, "Voronoi_volume_A3": 15.8, "from_the_nearest_Al_site_A": 0.25, "moment_muB": -0.0}, "antisites": ["Cu on Al, 2.5 Å from the empty site"], "atoms_between_sites": ["Al"], "element_of_the_empty_site": "Cu", "emptiest_Al_site_before_it_was_emptied": {"height_A": 0.22, "neighbours_A": {"Cu": [2.43, 2.46, 2.49], "Al": [2.66, 2.68, 2.82, 2.92, 2.94, 2.96, 2.99, 3.01, 3.06]}, "next_atom_beyond_those_A": 3.76, "Voronoi_volume_A3": 14.9}, "nearest_atom_to_that_site_now_A": 0.05, "Nb_to_that_A": 2.88, "host_atoms_well_off_their_sites": 1, "over_the_lowest_form_eV": {"r²SCAN": 0.14}}, {"form": "C", "Nb": {"height_A": 2.39, "neighbours_A": {"Cu": [2.68, 2.7, 2.75, 2.82, 2.95], "Al": [2.76, 2.77, 2.78, 2.92, 2.94, 2.94, 3.04, 3.13, 3.13]}, "next_atom_beyond_those_A": 4.08, "Voronoi_volume_A3": 16.5, "from_the_nearest_Al_site_A": 0.09, "moment_muB": 0.0}, "emptiest_Al_site_before_it_was_emptied": {"height_A": 1.06, "neighbours_A": {"Cu": [2.47, 2.58, 2.59], "Al": [2.76, 2.78, 2.88, 2.92, 3.0, 3.03, 3.06, 3.11, 3.13, 3.15]}, "next_atom_beyond_those_A": 3.18, "Voronoi_volume_A3": 15.9}, "nearest_atom_to_that_site_now_A": 2.47, "Nb_to_that_A": 2.95, "over_the_lowest_form_eV": {"r²SCAN": 0.93}}, {"form": "D", "Nb": {"height_A": 1.05, "neighbours_A": {"Cu": [2.62, 2.75, 2.93, 3.07, 3.28], "Al": [2.75, 2.76, 2.85, 2.86, 2.94, 2.97, 3.01, 3.03, 3.04]}, "next_atom_beyond_those_A": 3.57, "Voronoi_volume_A3": 17.2, "from_the_nearest_Al_site_A": 0.15, "moment_muB": 0.0}, "emptiest_Al_site_before_it_was_emptied": {"height_A": 2.4, "neighbours_A": {"Cu": [2.54, 2.55, 2.59, 2.69, 2.83], "Al": [2.84, 2.84, 2.86, 2.88, 3.04, 3.04, 3.06, 3.11, 3.18, 3.22]}, "next_atom_beyond_those_A": 4.21, "Voronoi_volume_A3": 15.4}, "nearest_atom_to_that_site_now_A": 2.49, "Nb_to_that_A": 2.75, "over_the_lowest_form_eV": {"r²SCAN": 0.95}}, {"form": "E", "Nb": {"height_A": 0.34, "neighbours_A": {"Cu": [2.58, 2.69, 3.02, 3.26], "Al": [2.73, 2.86, 2.88, 2.88, 2.96, 3.0, 3.05]}, "next_atom_beyond_those_A": 3.32, "Voronoi_volume_A3": 19.1, "from_the_nearest_Al_site_A": 0.98, "moment_muB": 0.0}, "emptiest_Al_site_before_it_was_emptied": {"height_A": 1.96, "neighbours_A": {"Cu": [2.49, 2.52, 2.57, 2.6], "Al": [2.7, 2.83, 2.85, 2.86, 3.1]}, "next_atom_beyond_those_A": 3.18, "Voronoi_volume_A3": 15.8}, "nearest_atom_to_that_site_now_A": 2.07, "Nb_to_that_A": 2.07, "over_the_lowest_form_eV": {"r²SCAN": 1.28}}, {"form": "F", "Nb": {"height_A": 0.31, "neighbours_A": {"Cu": [2.56, 2.67, 2.69, 2.89, 3.08], "Al": [2.79, 2.8, 2.81, 2.83, 2.85, 2.85, 2.97]}, "next_atom_beyond_those_A": 3.36, "Voronoi_volume_A3": 16.3, "from_the_nearest_Al_site_A": 0.22, "moment_muB": 0.0}, "emptiest_Al_site_before_it_was_emptied": {"height_A": 2.73, "neighbours_A": {"Cu": [2.51, 2.52, 2.61, 2.63], "Al": [2.76, 2.81, 2.83, 2.86, 3.04, 3.1, 3.1, 3.11, 3.14, 3.15]}, "next_atom_beyond_those_A": 3.67, "Voronoi_volume_A3": 15.6}, "nearest_atom_to_that_site_now_A": 2.48, "Nb_to_that_A": 3.68, "over_the_lowest_form_eV": {"r²SCAN": 1.51}}], "main_hops": [{"hop": 1, "between_forms": ["one that isn't listed", "one that isn't listed"], "atoms_that_move_A": [["Nb", 2.74]], "Nb_at_the_top": {"height_A": 1.99, "neighbours_A": {"Cu": [2.53, 2.58, 2.76, 2.93, 3.02], "Al": [2.72, 2.73, 2.81, 3.02, 3.08]}, "next_atom_beyond_those_A": 3.3, "Voronoi_volume_A3": 18.1, "moment_muB": -0.0}, "top_over_the_lowest_form_eV": {"r²SCAN": 1.82}}, {"hop": 2, "between_forms": ["D", "C"], "atoms_that_move_A": [["Nb", 2.82]], "Nb_at_the_top": {"height_A": 1.82, "neighbours_A": {"Cu": [2.58, 2.6, 2.92, 3.12, 3.2], "Al": [2.71, 2.75, 2.81, 3.02, 3.08, 3.13]}, "next_atom_beyond_those_A": 3.24, "Voronoi_volume_A3": 18.2, "moment_muB": 0.0}, "top_over_its_two_ends_eV": {"r²SCAN": [0.95, 0.98]}, "top_over_the_lowest_form_eV": {"r²SCAN": 1.9}}, {"hop": 3, "between_forms": ["one that isn't listed", "D"], "atoms_that_move_A": [["Al", 3.05]], "Al_at_the_top": {"height_A": 3.11, "neighbours_A": {"Cu": [2.34, 2.41], "Al": [2.55, 2.65], "Nb": [2.66]}, "next_atom_beyond_those_A": 3.12, "Voronoi_volume_A3": 18.9, "moment_muB": -0.0}, "top_over_the_lowest_form_eV": {"r²SCAN": 1.9}}, {"hop": 4, "between_forms": ["one that isn't listed", "one that isn't listed"], "atoms_that_move_A": [["Nb", 2.6], ["Cu", 2.3], ["Al", 1.13]], "Nb_at_the_top": {"height_A": 0.25, "neighbours_A": {"Al": [2.62, 2.73, 2.78, 2.82, 3.05, 3.07], "Cu": [2.94, 3.03, 3.12, 3.14, 3.29]}, "next_atom_beyond_those_A": 3.38, "Voronoi_volume_A3": 19.5, "moment_muB": -0.0}, "top_over_the_lowest_form_eV": {"r²SCAN": 1.98}}, {"hop": 5, "between_forms": ["one that isn't listed", "one that isn't listed"], "atoms_that_move_A": [["Nb", 3.11], ["Al", 0.88]], "Nb_at_the_top": {"height_A": 0.11, "neighbours_A": {"Al": [2.59, 2.73, 2.75, 2.76, 3.23], "Cu": [2.82, 2.95, 3.0, 3.11, 3.16, 3.25]}, "next_atom_beyond_those_A": 3.34, "Voronoi_volume_A3": 19.5, "moment_muB": 0.75}, "top_over_the_lowest_form_eV": {"r²SCAN": 2.02}}, {"hop": 6, "between_forms": ["one that isn't listed", "one that isn't listed"], "atoms_that_move_A": [["Nb", 2.47], ["Cu", 2.33], ["Al", 1.44]], "Nb_at_the_top": {"height_A": 0.24, "neighbours_A": {"Cu": [2.55, 2.61, 2.92], "Al": [2.68, 2.7, 2.83, 2.84, 2.85]}, "next_atom_beyond_those_A": 3.22, "Voronoi_volume_A3": 18.3, "moment_muB": 0.0}, "top_over_the_lowest_form_eV": {"r²SCAN": 2.04}}, {"hop": 7, "between_forms": ["E", "F"], "atoms_that_move_A": [["Al", 2.8], ["Nb", 1.14]], "Nb_at_the_top": {"height_A": 0.16, "neighbours_A": {"Cu": [2.56, 2.71, 2.79, 2.81, 3.16], "Al": [2.75, 2.78, 2.8, 2.87, 2.91, 2.91, 2.94]}, "next_atom_beyond_those_A": 3.69, "Voronoi_volume_A3": 17.1, "moment_muB": 0.0}, "top_over_its_two_ends_eV": {"r²SCAN": [0.77, 0.54]}, "top_over_the_lowest_form_eV": {"r²SCAN": 2.05}}], "lowest_route_along_[1-10]": {"hops_in_a_repeat": 32, "repeat_A": {"[1-10]": 8.49, "[11-1]": 4.87}, "highest_hop": 7, "migration_barrier_eV": {"r²SCAN": 2.05, "PBEsol": 1.93, "RPBE": 1.75}}, "lowest_route_along_[11-1]": {"hops_in_a_repeat": 18, "repeat_A": {"[1-10]": 0.0, "[11-1]": 9.75}, "highest_hop": 3, "migration_barrier_eV": {"r²SCAN": 1.9, "PBEsol": 1.81, "RPBE": 1.69}}}], "result": {"in the perfect crystal": {"migration_barrier_eV": {"r²SCAN": 1.77, "PBEsol": 1.59, "RPBE": 1.48}}, "along [1-10]": {"migration_barrier_eV": {"r²SCAN": 2.05, "PBEsol": 1.93, "RPBE": 1.75}}, "along [11-1]": {"migration_barrier_eV": {"r²SCAN": 1.9, "PBEsol": 1.81, "RPBE": 1.69}}, "segregation_energy_eV_negative_if_bound": {"r²SCAN": -0.51, "PBEsol": -0.59, "RPBE": -0.58}, "easiest_top_over_the_lowest_state_in_the_perfect_crystal_eV": {"r²SCAN": 1.39, "PBEsol": 1.23, "RPBE": 1.11}, "easiest_direction_less_the_perfect_crystal_eV": {"r²SCAN": 0.13, "PBEsol": 0.23, "RPBE": 0.21}, "agreement": "The methods agree on the sign. In r²SCAN, PBEsol and RPBE the migration barrier is higher along the boundary. They span 0.10 eV, or 43% of the largest.", "with_the_segregation_energy_counted": {"about": "That difference plus the segregation energy is the change in the activation energy of the flux that this defect carries, while it's dilute and in equilibrium with the perfect crystal. A strongly bound one soon fills its sites, and then gains less. Another defect may carry more.", "easiest_direction_less_the_perfect_crystal_eV": {"r²SCAN": -0.38, "PBEsol": -0.36, "RPBE": -0.36}, "agreement": "The methods agree on the sign. In r²SCAN, PBEsol and RPBE that flux has a lower activation energy along the boundary. They span 0.02 eV, or 5% of the largest."}, "log10_rates": {"about": "The common logarithm of (kT/h) exp(−E/kT), per second, with that migration barrier as E. The prefactor is assumed, and entropies and correlation are left out, so it may be off by a few powers of ten. It's for a defect that is already there.", "at_100_C": {"easiest direction": {"r²SCAN": -12.8, "PBEsol": -11.6, "RPBE": -9.9, "spread": 2.9}, "perfect crystal": {"r²SCAN": -11.0, "PBEsol": -8.6, "RPBE": -7.1, "spread": 3.9}}, "at_400_C": {"easiest direction": {"r²SCAN": -1.1, "PBEsol": -0.4, "RPBE": 0.5, "spread": 1.6}, "perfect crystal": {"r²SCAN": -0.1, "PBEsol": 1.2, "RPBE": 2.1, "spread": 2.2}}}}, "structures": {"of": "Nb in place of Al, with one Al vacancy, at the boundary, relaxed in r²SCAN", "cell_A": [[8.4873, 4.8752, 0.0], [0.0, 9.7504, 0.0], [0.0, 0.0, 24.1337]], "boundary_at_z_A": 12.07, "symbols": "Cu Cu Cu Cu Cu Cu Cu Cu Cu Cu Cu Al Al Al Al Al Al Al Al Al Al Al Al Al Al Al Cu Cu Cu Cu Cu Cu Cu Cu Cu Cu Cu Cu Cu Cu Cu Cu Cu Cu Cu Cu Cu Cu Cu Cu Cu Cu Cu Cu Cu Cu Cu Cu Cu Cu Cu Al Al Al Al Al Al Al Al Al Al Al Al Al Al Al Al Al Al Al Al Al Al Al Al Al Al Al Al Al Al Al Al Al Al Al Al Al Al Al Al Al Al Al Al Al Al Al Al Al Al Al Al Al Al Al Al Al Al Al Al Al Al Al Al Al Al Al Al Al Al Al Al Al Al Al Nb", "lowest_form_A": [[2.21, 10.49, 0.03], [5.4, 8.66, 0.21], [7.33, 7.24, 1.54], [7.44, 12.09, 1.56], [3.24, 7.19, 1.64], [3.24, 2.31, 1.65], [5.28, 12.27, 22.18], [5.28, 7.36, 22.19], [1.08, 7.25, 22.24], [1.07, 2.35, 22.29], [2.49, 5.52, 24.07], [5.26, 6.21, 0.24], [5.37, 11.35, 0.3], [1.02, 3.48, 0.87], [1.04, 8.43, 1.06], [6.68, 4.68, 1.79], [3.84, 9.62, 1.83], [6.82, 9.65, 1.85], [3.94, 4.65, 1.85], [4.6, 9.84, 22.17], [7.44, 8.48, 22.81], [7.35, 13.24, 23.09], [3.24, 3.05, 23.46], [3.14, 7.98, 23.46], [8.26, 5.86, 23.91], [8.46, 10.73, 23.94], [7.46, 6.05, 3.74], [7.51, 10.94, 3.81], [3.23, 6.02, 3.81], [3.23, 10.92, 3.81], [7.48, 4.84, 5.84], [7.51, 9.74, 5.88], [3.27, 9.69, 5.84], [3.24, 4.85, 5.91], [7.49, 13.4, 7.98], [7.52, 8.58, 7.98], [3.3, 8.5, 7.93], [3.23, 3.66, 8.02], [3.04, 2.33, 10.1], [3.36, 7.33, 10.07], [7.64, 7.32, 10.03], [7.37, 12.28, 10.21], [7.61, 8.44, 12.25], [5.77, 4.38, 11.99], [3.15, 6.06, 12.31], [1.0, 7.39, 13.6], [0.99, 2.52, 13.71], [5.18, 7.45, 13.69], [5.2, 12.27, 13.68], [0.97, 8.54, 15.85], [1.01, 3.72, 15.85], [5.17, 8.6, 15.85], [5.25, 3.67, 15.91], [1.0, 9.77, 17.93], [0.99, 4.89, 17.95], [5.24, 4.92, 17.97], [5.22, 9.79, 17.96], [0.99, 1.22, 20.02], [1.0, 6.1, 20.02], [5.25, 6.14, 20.06], [5.25, 11.0, 20.06], [1.13, 5.88, 2.41], [1.09, 1.1, 2.4], [5.36, 12.14, 3.07], [5.33, 7.3, 3.08], [8.26, 13.34, 3.78], [8.26, 8.44, 3.79], [2.43, 3.55, 3.84], [2.44, 8.42, 3.83], [5.36, 4.75, 4.46], [5.38, 9.63, 4.45], [1.11, 1.22, 5.2], [1.13, 6.18, 5.29], [6.74, 7.3, 5.86], [6.72, 12.18, 5.9], [4.03, 7.27, 5.88], [4.02, 2.41, 5.88], [1.13, 8.52, 6.72], [1.13, 3.6, 6.56], [5.37, 4.91, 7.31], [5.4, 9.81, 7.29], [8.22, 11.03, 8.06], [8.31, 6.14, 7.84], [2.53, 10.98, 7.86], [2.46, 6.14, 8.0], [5.45, 7.29, 8.59], [5.34, 12.16, 8.6], [1.12, 3.97, 9.44], [6.88, 9.75, 10.2], [6.79, 5.0, 9.87], [4.07, 9.75, 9.9], [3.93, 4.85, 10.11], [1.03, 1.66, 11.44], [5.2, 11.66, 11.32], [5.5, 7.04, 11.33], [-0.09, 8.86, 11.96], [1.13, 6.45, 10.73], [2.78, 8.55, 12.08], [3.11, 3.35, 12.38], [7.38, 11.02, 12.8], [7.3, 6.15, 13.36], [1.7, 9.94, 13.99], [4.47, 5.02, 14.06], [1.32, 4.95, 13.61], [4.46, 9.92, 13.76], [7.31, 8.77, 14.61], [7.33, 13.38, 14.49], [3.12, 2.47, 15.15], [3.08, 7.29, 15.08], [0.19, 1.32, 15.92], [0.23, 6.15, 15.84], [6.0, 11.04, 15.86], [6.01, 6.21, 15.93], [3.1, 9.86, 16.52], [3.11, 5.0, 16.56], [7.36, 13.37, 17.32], [7.34, 8.52, 17.33], [1.74, 7.33, 17.94], [1.76, 2.46, 17.94], [4.45, 7.35, 17.97], [4.47, 12.23, 17.98], [7.37, 6.16, 18.6], [7.36, 11.04, 18.6], [3.11, 9.72, 19.36], [3.13, 4.84, 19.38], [0.19, 3.6, 20.01], [0.21, 8.48, 20.01], [6.03, 3.67, 20.05], [6.01, 8.55, 20.06], [3.12, 7.38, 20.69], [3.12, 2.49, 20.69], [7.37, 5.93, 21.38], [7.39, 10.93, 21.4], [1.72, 4.75, 21.91], [1.76, 9.65, 21.92], [4.55, 4.92, 22.08], [1.19, 9.34, 9.63]], "top_of_the_easiest_route_A": [[2.21, 10.49, 0.03], [5.4, 8.66, 0.21], [7.33, 7.24, 1.54], [7.44, 12.09, 1.56], [3.24, 7.19, 1.64], [3.24, 2.31, 1.65], [5.28, 12.27, 22.18], [5.28, 7.36, 22.19], [1.08, 7.25, 22.24], [1.07, 2.35, 22.29], [2.49, 5.52, 24.07], [5.26, 6.21, 0.24], [5.37, 11.35, 0.3], [1.02, 3.48, 0.87], [1.04, 8.43, 1.06], [6.68, 4.68, 1.79], [3.84, 9.62, 1.83], [6.82, 9.65, 1.85], [3.94, 4.65, 1.85], [4.6, 9.84, 22.17], [7.44, 8.48, 22.81], [7.35, 13.24, 23.09], [3.24, 3.05, 23.46], [3.14, 7.98, 23.46], [8.26, 5.86, 23.91], [8.46, 10.73, 23.94], [7.45, 6.04, 3.75], [7.49, 10.92, 3.79], [3.23, 6.0, 3.82], [3.22, 10.89, 3.84], [7.48, 4.85, 5.84], [7.48, 9.72, 5.88], [3.23, 9.69, 5.9], [3.23, 4.8, 5.9], [7.48, 13.44, 7.95], [7.5, 8.52, 7.95], [3.22, 8.48, 7.98], [3.24, 3.61, 8.0], [3.22, 2.37, 10.12], [3.19, 7.25, 10.1], [7.44, 7.43, 10.16], [7.42, 12.27, 10.12], [6.05, 9.14, 12.05], [6.09, 3.95, 11.9], [3.11, 6.06, 12.32], [1.08, 7.38, 13.61], [1.26, 2.65, 13.56], [5.14, 7.54, 13.7], [5.26, 12.3, 13.75], [1.01, 8.54, 15.83], [1.14, 3.82, 15.9], [5.21, 8.65, 15.89], [5.25, 3.76, 15.87], [0.98, 9.78, 17.91], [1.03, 4.93, 17.99], [5.27, 4.94, 17.98], [5.23, 9.83, 17.98], [1.0, 1.24, 20.0], [1.0, 6.13, 20.04], [5.28, 6.16, 20.05], [5.25, 11.02, 20.07], [1.13, 5.89, 2.4], [1.09, 1.11, 2.41], [5.35, 12.12, 3.08], [5.32, 7.29, 3.09], [8.26, 13.32, 3.77], [8.25, 8.43, 3.79], [2.42, 3.53, 3.83], [2.44, 8.4, 3.83], [5.35, 4.73, 4.46], [5.36, 9.61, 4.47], [1.1, 1.23, 5.22], [1.12, 6.1, 5.23], [6.72, 7.28, 5.86], [6.72, 12.16, 5.87], [4.0, 7.24, 5.91], [4.01, 2.37, 5.9], [1.1, 8.45, 6.53], [1.12, 3.57, 6.55], [5.36, 4.89, 7.29], [5.35, 9.79, 7.3], [8.29, 11.04, 7.94], [8.28, 6.14, 7.91], [2.45, 10.95, 7.99], [2.46, 6.05, 8.0], [5.35, 7.25, 8.59], [5.36, 12.13, 8.63], [1.12, 8.67, 9.34], [1.12, 3.77, 9.37], [6.77, 9.88, 9.83], [6.82, 5.06, 9.93], [3.91, 9.69, 10.01], [3.97, 4.8, 10.07], [1.01, 6.22, 10.93], [1.18, 1.37, 11.03], [5.28, 11.46, 11.42], [5.26, 6.84, 11.34], [0.08, 8.77, 11.86], [-0.01, 3.92, 11.96], [2.98, 8.51, 12.27], [3.25, 3.38, 12.34], [7.4, 11.03, 13.27], [1.48, 10.02, 13.91], [4.86, 5.07, 13.71], [1.68, 5.01, 13.89], [4.42, 9.98, 13.91], [7.98, 7.19, 15.18], [7.4, 13.73, 14.4], [3.16, 2.51, 15.15], [3.12, 7.35, 15.1], [0.23, 6.19, 15.88], [6.03, 11.1, 15.89], [5.73, 6.23, 15.88], [3.06, 9.88, 16.53], [3.16, 5.06, 16.58], [7.39, 13.43, 17.23], [7.39, 8.66, 17.29], [1.75, 7.37, 17.94], [1.74, 2.44, 17.88], [4.44, 7.42, 18.02], [4.49, 12.27, 17.96], [7.39, 6.22, 18.54], [7.38, 11.11, 18.62], [3.11, 9.73, 19.35], [3.15, 4.87, 19.39], [0.21, 3.61, 20.0], [0.21, 8.51, 20.0], [6.04, 3.68, 20.05], [6.04, 8.57, 20.06], [3.14, 7.4, 20.69], [3.12, 2.5, 20.68], [7.39, 5.94, 21.36], [7.39, 10.93, 21.41], [1.73, 4.75, 21.92], [1.76, 9.66, 21.92], [4.54, 4.93, 22.07], [7.46, 6.25, 12.75]]}, "notes_on_the_results": {"doubts": ["For Nb in place of Al, with one Al vacancy, at the boundary: its route along [1-10] passes a form with an atom on another element's site, and such routes weren't sought systematically."]}, "run_times": ["search for forms and paths on the learned potential PET-MAD (137 atoms): 6,073 s on 16 vCPUs (AMD EPYC).", "r²SCAN relaxations of forms, paths and saddles in the DFT code, 25 runs (137 atoms): 20 to 179 s each on one H100.", "force constants on the learned potential PET-MAD, from which DFT's optimiser starts, 23 runs (137 atoms): 46 to 240 s each on 8 vCPUs (AMD EPYC, Intel Xeon).", "search for forms and paths on the learned potential PET-MAD, 17 runs (95 to 137 atoms): 3 to 849 s each on 8 vCPUs (AMD EPYC, Intel Xeon).", "r²SCAN single point, with a search for lower electronic states, in the DFT code, 16 runs (95 to 137 atoms): 19 to 35 s each on one H100.", "PBEsol stresses of the perfect crystal, for its lattice, in the DFT code (6 atoms): 51 s on 16 vCPUs (AMD EPYC).", "PBEsol single point, with a search for lower electronic states, in the DFT code, 7 runs (95 to 137 atoms): 17 to 23 s each on one H100.", "RPBE stresses of the perfect crystal, for its lattice, in the DFT code (6 atoms): 49 s on 16 vCPUs (AMD EPYC).", "RPBE single point, with a search for lower electronic states, in the DFT code, 8 runs (95 to 138 atoms): 16 to 26 s each on one H100.", "r²SCAN single point, with a search for lower electronic states, in the DFT code (138 atoms): 25 s on one H200.", "PBEsol single point, with a search for lower electronic states, in the DFT code (138 atoms): 15 s on one H200.", "r²SCAN relaxations of forms, paths and saddles in the DFT code, 16 runs (95 atoms): 160 to 1,466 s each on 8 vCPUs (AMD EPYC 9755).", "r²SCAN single point, with a search for lower electronic states, in the DFT code (96 atoms): 247 s on 8 vCPUs (AMD EPYC).", "PBEsol single point, with a search for lower electronic states, in the DFT code (96 atoms): 120 s on 8 vCPUs (AMD EPYC).", "RPBE single point, with a search for lower electronic states, in the DFT code (96 atoms): 129 s on 8 vCPUs (AMD EPYC)."]}